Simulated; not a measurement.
{"formula": "C7H7AgO3S", "space_group": "P2_1/c", "property": "one free layer's structure and bands, and the energy to peel it off the crystal", "method": {"name": "r²SCAN+rVV10, with HSE06 for the gap that is marked so", "program": "dft", "known_error": "In our tests its exfoliation energies lay within the wide scatter of measurements for three crystals and 35% under the one measurement for a fourth, the gaps of 11 monolayers were on average a fifth narrower than tunnelling spectra give on a substrate (which itself narrows them), and the ionisation energies of three dichalcogenides were within 0.15 eV of the usual values on a substrate, so that with the narrow gaps their affinities came out 0.4 to 0.6 eV too large, while wide-gap BN's ionisation energy was 1.5 eV too small. Those tests were all without HSE06."}, "notes": ["The layer's values leave out spin–orbit coupling.", "The shortest contact between the crystal's layers is H–H.", "The layer was relaxed with about 14 Å of vacuum between its images, keeping its symmetry, and wasn't tested for distortions or unstable vibrations. Its cell is converged to about 0.3% by its stress, with any steps made between relaxations in fixed cells.", "The space group and the ground state are the bulk crystal's, as are the sizes of the errors in the later notes, though their warnings about the method hold for the layer too.", "The remaining notes are on the crystal's structure and ground state.", "r²SCAN+rVV10 puts Cu's and Ag's filled d levels too high, so such a compound's gap is typically 0.6 to 1.1 eV too narrow, and can close."], "caution": "Some of these results are doubtful; see the notes after them.", "values": {"exfoliation_energy_meV_per_Å2": 11.5, "exfoliation_energy_meV_per_atom": 7, "layer_band_gap_eV": 3.39, "layer_gap_is_direct": true, "layer_valence_top_at": "Γ", "layer_conduction_bottom_at": "Γ", "layer_band_gap_hse06_eV": 4.76, "layer_ionisation_energy_eV": 4.77, "layer_electron_affinity_eV": 1.38, "layer_magnetic_order": "none", "layer_thickness_between_outermost_nuclei_Å": 15.17, "layer_strain_when_freed_percent": {"least": -0.2, "greatest": 0.0}, "layer_spacing_in_the_crystal_Å": 15.21, "shortest_contact_between_layers_Å": 2.33}, "structure": {"free_layer": {"layer_group_in_its_standard_setting": "p2_1/b11", "cell": {"a": 5.85, "b": 8.462, "gamma": 90.0}, "columns": ["element", "x", "y", "height_Å"], "atoms": [["Ag", 0.1259, 0.7072, -0.528], ["Ag", 0.3741, 0.2072, -0.528], ["Ag", 0.6259, 0.7928, 0.528], ["Ag", 0.8741, 0.2928, 0.528], ["H", 0.1495, 0.6645, -7.583], ["H", 0.3505, 0.1645, -7.583], ["H", 0.1231, 0.0683, -6.736], ["H", 0.3769, 0.5683, -6.736], ["H", 0.17, 0.272, -6.506], ["H", 0.33, 0.772, -6.506], ["H", 0.6895, 0.2662, -6.226], ["H", 0.8105, 0.7662, -6.226], ["H", 0.17, 0.9754, -4.451], ["H", 0.33, 0.4754, -4.451], ["H", 0.5624, 0.7193, -4.268], ["H", 0.9376, 0.2193, -4.268], ["H", 0.0855, 0.4318, -2.501], ["H", 0.4145, 0.9318, -2.501], ["H", 0.5855, 0.0682, 2.501], ["H", 0.9145, 0.5682, 2.501], ["H", 0.0624, 0.7807, 4.268], ["H", 0.4376, 0.2807, 4.268], ["H", 0.67, 0.5246, 4.451], ["H", 0.83, 0.0246, 4.451], ["H", 0.1894, 0.2338, 6.226], ["H", 0.3106, 0.7338, 6.226], ["H", 0.67, 0.228, 6.506], ["H", 0.83, 0.728, 6.506], ["H", 0.6231, 0.4317, 6.736], ["H", 0.8769, 0.9316, 6.736], ["H", 0.6494, 0.8355, 7.583], ["H", 0.8506, 0.3355, 7.583], ["C", 0.244, 0.6581, -6.644], ["C", 0.256, 0.1581, -6.644], ["C", 0.0888, 0.6244, -5.484], ["C", 0.4112, 0.1244, -5.484], ["C", 0.6295, 0.1912, -5.417], ["C", 0.8705, 0.6912, -5.417], ["C", 0.1622, 0.53, -4.424], ["C", 0.3378, 0.03, -4.424], ["C", 0.7296, 0.6651, -4.324], ["C", 0.7704, 0.1651, -4.324], ["C", 0.0245, 0.5048, -3.314], ["C", 0.4755, 0.0048, -3.314], ["C", 0.692, 0.072, -3.274], ["C", 0.808, 0.572, -3.274], ["C", 0.192, 0.428, 3.274], ["C", 0.308, 0.928, 3.274], ["C", 0.5245, 0.9952, 3.314], ["C", 0.9755, 0.4952, 3.314], ["C", 0.2295, 0.8349, 4.324], ["C", 0.2705, 0.3349, 4.324], ["C", 0.6622, 0.97, 4.424], ["C", 0.8378, 0.47, 4.424], ["C", 0.1295, 0.3088, 5.417], ["C", 0.3705, 0.8088, 5.417], ["C", 0.5888, 0.8756, 5.484], ["C", 0.9112, 0.3756, 5.484], ["C", 0.744, 0.8419, 6.644], ["C", 0.756, 0.3419, 6.644], ["O", 0.509, 0.3897, -2.106], ["O", 0.991, 0.8897, -2.106], ["O", 0.0191, 0.1761, -1.767], ["O", 0.4809, 0.6761, -1.767], ["O", 0.714, 0.0271, -0.701], ["O", 0.786, 0.5271, -0.701], ["O", 0.214, 0.4729, 0.701], ["O", 0.286, 0.9729, 0.701], ["O", 0.5191, 0.3239, 1.767], ["O", 0.9809, 0.8239, 1.767], ["O", 0.009, 0.1103, 2.106], ["O", 0.491, 0.6103, 2.106], ["S", 0.6312, 0.5379, -1.872], ["S", 0.8688, 0.0379, -1.872], ["S", 0.1312, 0.9621, 1.872], ["S", 0.3688, 0.4621, 1.872]], "relaxed_in": "r²SCAN+rVV10"}, "bulk_crystal": {"cell": {"a": 15.261, "b": 5.862, "c": 8.46, "beta": 94.48}, "sites": [["Ag", "4e", 0.0354, 0.1243, 0.2983], ["H", "4e", 0.1639, 0.0837, 0.59], ["H", "4e", 0.2794, 0.5627, 0.3169], ["H", "4e", 0.2911, 0.1701, 0.0609], ["H", "4e", 0.4073, 0.6874, 0.785], ["H", "4e", 0.4255, 0.1736, 0.7778], ["H", "4e", 0.4384, 0.117, 0.9828], ["H", "4e", 0.4966, 0.1546, 0.4018], ["C", "4e", 0.2145, 0.6926, 0.956], ["C", "4e", 0.217, 0.0236, 0.5233], ["C", "4e", 0.283, 0.7299, 0.3712], ["C", "4e", 0.2894, 0.1623, 0.5064], ["C", "4e", 0.3543, 0.6283, 0.8531], ["C", "4e", 0.3585, 0.09, 0.4199], ["C", "4e", 0.434, 0.2461, 0.3951], ["O", "4e", 0.0456, 0.7154, 0.9791], ["O", "4e", 0.1154, 0.0193, 0.8388], ["O", "4e", 0.1385, 0.5081, 0.6283], ["S", "4e", 0.1226, 0.6304, 0.4782]], "relaxed_in": "r²SCAN+rVV10", "starting_structure": "a measured one from the Crystallography Open Database"}}, "ground_state": {"method": "r²SCAN+rVV10", "program": "dft", "energy_above_hull_meV_per_atom": 230, "magnetic_order": "none"}, "notes_on_the_results": {"notes": ["Where the edges lie is less sure than the gap, since other valleys may come close.", "In HSE06, by the DFT code, at the same positions and without spin–orbit coupling, the layer's gap is 4.76 eV, direct or nearly so. The crystal's gap in HSE06 is 4.73 eV.", "The lowest empty level lies so near the vacuum's that it may be a diffuse state, which spreads out from the layer's faces. Its depth, and so the gap and the affinity, can depend much on the functional."]}, "run_times": {"this_property": ["r²SCAN+rVV10 single point, 9 runs (76 atoms): from 11 s (24 k-points) to 27 s (12 k-points, cell with vacuum) on 16 vCPUs (Intel Xeon), summing to 3.1 min.", "r²SCAN+rVV10 relaxation in a fixed cell, 6 runs (76 atoms): from 45 s (12 k-points, cell with vacuum, 9 steps) to 71 s (12 k-points, cell with vacuum, 12 steps) on 16 vCPUs (Intel Xeon), summing to 5.9 min.", "r²SCAN+rVV10 single point with band energies, 2 runs (76 atoms, 12 k-points, cell with vacuum): 32 s (bands at 10 k-points) and 63 s (bands at 36 k-points) on 16 vCPUs (Intel Xeon).", "HSE06 single point with band energies, 2 runs (76 atoms, bands at 1 k-point): 26 s (8 k-points) and 67 s (6 k-points, cell with vacuum) on 32 vCPUs (Intel Xeon).", "Together these used 3.6 vCPU-hours."]}}